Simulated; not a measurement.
{"formula": "Fe12As5", "space_group": "R32", "property": "magnetic ground state among collinear orders", "method": {"name": "r²SCAN", "program": "dft", "known_error": "On metals of V to Ni other than oxides and halides in our tests, it told rightly whether a magnet has a net moment or is an antiferromagnet in 82 of 96, made strong magnets' net moments 14% too large on average, and gave moments to 13 of 22 that have no magnetic order. Its competing phases and elements may have used one too. Put on one zero, their energies agreed within 0.13 meV per atom in nine of ten, but about one magnetic run in fifty ended in another state."}, "notes": ["The moments are spins alone, and a site's is that within a sphere whose radius is about 0.4 of its atom's shortest bond.", "A label such as Fe1 counts that element's sites, in the structure's order.", "Moments that are too large can reverse the polarisation's sign, as they do in iron.", "r²SCAN puts the magnetic metals Cr, Fe and Co too low in energy beside many of their compounds, so one that has been made can seem unstable, most of all where that element is among its competing phases.", "In our tests r²SCAN made most magnetic metals' net moments too large, a few by over half. A weak moment can be several times too large, and even a large one may not be real."], "caution": "Some of these results are doubtful; see the notes after them.", "structure": {"cell": {"a": 6.783, "c": 16.659}, "sites": [["Fe", "3a", 0, 0, 0], ["Fe", "6c", 0, 0, 0.3851], ["Fe", "9e", 0.7621, 0, 0.5], ["Fe", "18f", 0.0175, 0.2695, 0.7541], ["As", "6c", 0, 0, 0.1415], ["As", "9d", 0.6549, 0, 0]], "relaxed_in": "r²SCAN", "starting_structure": "a measured one from the Crystallography Open Database"}, "values": {"magnetic_order": "ferrimagnetic", "kind_of_order_is_decided_in_this_method": true, "net_moment_μB_per_formula_unit": 28.74, "magnetisation_T": 1.51, "site_moments_μB": {"Fe1": -1.65, "Fe2": 2.58, "Fe3": 2.99, "Fe4": 2.81}, "spin_polarisation_at_fermi_level_percent": -39, "list_of_orders": [{"order": "the ground state's order (spins opposed in none of the Fe3–Fe4 pairs at 2.45 Å, none of the Fe4–Fe4 pairs at 2.74 Å and all of the Fe1–Fe4 pairs at 2.86 Å)", "energy_meV_per_magnetic_atom": 0}, {"order": "spins opposed in none of the Fe3–Fe4 pairs at 2.45 Å, none of the Fe4–Fe4 pairs at 2.74 Å and half of the Fe1–Fe4 pairs at 2.86 Å", "energy_meV_per_magnetic_atom": 54}, {"order": "spins opposed in 1/3 of the Fe3–Fe4 pairs at 2.45 Å, none of the Fe4–Fe4 pairs at 2.74 Å and 2/3 of the Fe1–Fe4 pairs at 2.86 Å", "energy_meV_per_magnetic_atom": 80}, {"order": "spins opposed in all of the Fe3–Fe4 pairs at 2.45 Å, none of the Fe4–Fe4 pairs at 2.74 Å and half of the Fe1–Fe4 pairs at 2.86 Å", "energy_meV_per_magnetic_atom": 228}]}, "ground_state": {"method": "r²SCAN", "program": "dft", "energy_above_hull_meV_per_atom": 72}, "notes_on_the_results": {"notes": ["By their coarse meshes of k-points, the list's energies can be several meV off.", "The polarisation is averaged over about 0.1 eV, and is negative since it favours the minority spin.", "Spins are parallel out to 2.84 Å, and opposed in all of the Fe1–Fe4 pairs at 2.86 Å and in none of the Fe3–Fe4 pairs at 2.92 Å.", "This is the lowest state found from 76 collinear starts. The list's distances and energies, per Fe, are from rougher runs with fewer k-points, on the structure relaxed from parallel spins. Some spins of a parallel start turned over by themselves, so there is no relaxed parallel state to compare with. The list leaves out further states, from +93 up."]}}